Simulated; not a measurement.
{"title": "CH₃F breaking the last Si–O back bond of (*O)SiF₃, on amorphous SiO₂ with 4.1 OH per nm² (after 2 HF), at site 1", "sort": "cleavage of the last back bond", "process": "chemical etching, by neutral molecules or atoms in a vacuum, with no ions, light or solvent", "equation": "(*O)SiF₃ + CH₃F(g) → *OCH₃ + SiF₄(g)", "notation": "A star marks an atom that is bound to the rest of the solid, a dot a dangling bond, and (g) one molecule or atom in the gas.", "surface": "amorphous SiO₂ with 4.1 OH per nm². On the reacting Si atom, F took the place of OH. The surface had already been through (*O)₃SiF + HF(g) → (*O)₂SiF₂ + *OH. Then came (*O)₂SiF₂ + HF(g) → (*O)SiF₃ + *OH. Each earlier step gave the lowest such product that a search found, whatever its barrier. The values are those of this slab's site 1 alone, and a glass's other sites can differ widely, even with the same formula.", "molecules": ["CH₃F, fluoromethane"], "series": [{"series": "A molecule breaks one of a surface atom's bonds (the proton's relay: none; the surface: amorphous SiO₂ with 4.1 OH per nm²; the site: 1; the bond: to *O (a back bond); the atom's end groups: F₃; the atom's bonds to the solid: 1; the earlier steps: 2 × HF)", "what_changes": "the etchant", "here": "CH₃F"}, {"series": "A molecule breaks one of a surface atom's bonds (the etchant: CH₃F; the proton's relay: none; the atom's end groups: F₃; the atom's bonds to the solid: 1; the earlier steps: 2 × HF; the kind of bond: one to the solid)", "what_changes": "the surface and its site", "here": "amorphous SiO₂ with 4.1 OH per nm²; site 1; (*O)SiF₃; bond to *O (a back bond)"}, {"series": "A molecule breaks one of a surface atom's bonds (the etchant: CH₃F; the proton's relay: none; the surface: amorphous SiO₂ with 4.1 OH per nm²; the site: 1; the atom's end groups at first: F; the kind of bond: one to the solid; the earlier steps' gas: HF)", "what_changes": "the number of earlier steps on that atom", "here": "2, (*O)SiF₃, bond to *O (a back bond)"}], "method": {"slab": "The slab was cut from a glass that the learned potential PET-MAD-S 1.6 quenched from the melt, and that r²SCAN+rVV10 relaxed to zero stress. Its lower part is held, and the cut bonds there are capped with H or OH. That potential chose which silanols to condense, and annealed the top, and r²SCAN+rVV10 then chose among several forms. For this record DFT relaxed all but the 34 held atoms of the slab's 104 (Si₂₉H₁₃O₅₉F₃), in a periodic cell of 12.05 by 12.04 Å at 91° (1.45 nm²) that is 27.5 Å high. The cell's sides and the held atoms' places were set beforehand, with our DFT code, another plane-wave PAW code.", "dft": "Plane-wave PAW DFT in VASP 6.6.1, with a cutoff of 500 eV, the Γ point alone, Gaussian smearing of 0.01 eV and a dipole correction. Each gas is one molecule in a box, at the same cutoff. The PAW datasets are VASP's C_GW_new, F_GW_new, H_GW, O_GW_new and Si, whose projectors are applied in real space on slabs. Structures were converged on r²SCAN+rVV10's own forces, to 0.03 eV/Å unless a doubt says otherwise, by our optimiser, in which a learned potential only chooses the next point. Each energy is then a single point from a fresh start, with its total moment held at a whole number. Where a closed shell on a slab had orbitals that polarise easily, or a narrow gap, a start with opposed moments was tried too, and a triplet if that won, if the gap was narrow or, in r²SCAN+rVV10, if one atom had filled and empty levels close together. A molecule with a small gap was tried at other total moments. Other methods began from r²SCAN+rVV10's moments, and on a slab kept an open shell's total. The lowest state is given, and that search can miss a lower one. The values in HSE06-D3(BJ), rev-vdW-DF2 and RPBE are such single points on r²SCAN+rVV10's structures, and not those methods' own minima or saddles. RPBE has no dispersion term, so can put a state that dispersion binds, as it does a large adsorbed molecule, far too high. Short launches in RPBE start each run, seed its spins, and print the charges of r²SCAN+rVV10's orbitals, which they then hold still. Their energies and forces, of which VASP can warn, aren't used. HSE06's exact exchange is on VASP's coarser grid (PRECFOCK = Fast), which by an estimate puts about 1% of such cases off by 0.02 to 0.05 eV, or over 10% of a small value.", "search": "Paths were searched with the potential PET-MAD (PET-MAD-S 1.6, learned from r²SCAN without spin), with D3(BJ) added. From 1 choice of reacting atoms it relaxed 167 poses with the bonds half made, tried to climb from 18 of them to saddles, and drove the bonds from 16 other starts, and found 13 paths, repeats included. 5 of the lowest paths were then tried in DFT. The record gives one that runs downhill from the gas if there is one, and otherwise the lowest, preferring those without side reactions. Each saddle has a negative curvature in DFT, and was followed down on both sides. A lower path, or another reaction altogether, may exist. Any barrier between the gas and the path's start wasn't searched for in DFT. Beside those counts, a second search from 35 new starts, with another learned potential, offered DFT no further path. The lowest product was also sought by a second search, from new starts.", "clusters": "A value “on a cluster” is the slab's in HSE06-D3(BJ), plus the named method's less HSE06-D3(BJ)'s on CH6F4OSi2, which is cut from each structure around the reacting atoms, with H on its 3 cut bonds. A gas is its own cluster. Those runs are PySCF's, all-electron and scalar-relativistic (X2C), with density fitting and no counterpoise correction. The functionals are in x2c-TZVPPall with added diffuse functions, and the VV10 and rVV10 terms are evaluated on densities that were converged without them. CCSD(T) is on restricted Hartree–Fock orbitals in x2c-TZVPPall, with a frozen core, and without the empty natural orbitals that MP2 and HSE06 hardly fill. MP2 adds those orbitals and the step to x2c-QZVPPall with diffuse functions, without extrapolating. Whatever the cluster leaves out, such as most of a molecule's binding by dispersion, stays the hybrid's. As a test of the cut, the change from r²SCAN+rVV10 to HSE06-D3(BJ) in the barrier differs by 0.09 eV between cluster and slab, or 4% of that value. In six steps of deposition, ωB97M-V's values on a cluster lay a mean 0.07 eV (6%) from its values on the whole slab in our DFT code, mostly binding more, and 0.19 eV (25%) for one adsorption.", "zero_point_terms": "They are harmonic, from the vibrations of 11 atoms at and around the reacting bonds, with all the others held. DFT's are from central differences of 0.03 Å, which soften the turning of an X–H, so that a free H₂'s or HF's reads up to about 200i cm⁻¹. "}, "known_errors": ["Where 17 saddles from the same search were set against experiments, mostly for small molecules on silicon and metals, r²SCAN+rVV10's energy from the gas was off by 0.38 eV on average (70% of their mean size), and too low in 16. Against seven measured activation energies of eliminations from silanes, halodisilanes and germanes in the gas, r²SCAN+rVV10 with zero-point terms was off by 0.18 eV on average (8%), and missed our mark on the changes between like reactions (0.28 eV off, or about 100% of their mean size). On those molecules ωB97M-V (7%) and CCSD(T) (5%) met our marks. The highest step of one atom's removal didn't predict the measured activation energies of eight whole etches of Si and SiO₂, and missed our mark. Three of those, all by halogens or their atoms, had a stage for which no path to a stable product was found, and the other five were off by 0.8 eV on average (about 80%). These checks, and any counts of repeated searches, are from calculations in our DFT code, another code. The quickest 26 of 28 steps that were searched afresh in both codes had the same sort of outcome, though in one a search found only a part of the path. Their r²SCAN+rVV10 barriers and other energies differed by a mean 0.018 eV (under 2%), and by at most 0.05 eV but for two reaction energies (0.13 and 0.28 eV), whose searches probably found different products. The other 2 weren't compared.", "In a random 44 steps with a whole barrier, a harder search from another seed moved that by a mean 0.04 eV (3%), and lowered no highest saddle by over 0.05 eV, but in two it found only a barrier 0.3 or 0.5 eV (5 or 48%) higher. Of eight with a partial or stray path, it lowered one by 1.05 eV (75% of those barriers' mean). Of 11 with no barrier, it gave a saddle in one. ", "Energies are electronic ones, extrapolated to no smearing, with no zero-point, thermal or entropy terms and no spin–orbit coupling. They hold for this slab and coverage, and the slab's size wasn't varied for this case.", "A surface that earlier steps prepared may not be in its lowest form. "], "doubts": ["This is one patch of 1.5 nm² of one glass, whose sites differ from each other and from other patches'. It has strained small rings, and hollows about 5 Å deep."], "reacting_bonds": {"mechanism_searched": "The reacting Si atom gains F, and the O atom from which it parts gains CH₃.", "site_and_mechanism": "directly", "bonds_to_form": ["Si74–F109", "O78–C105"], "bonds_to_break": ["F109–C105", "Si74–O78"]}, "outcome": "One saddle was found on the path.", "values": [{"quantity": "barrier", "definition": "The energy of the saddle less that of the adsorbed complex. The path itself starts 0.27 eV above the latter, and no barrier between those two was calculated.", "eV": {"r²SCAN+rVV10": 2.19, "CCSD(T) on a cluster": 2.46, "HSE06-D3(BJ)": 2.39, "rev-vdW-DF2": 2.08, "RPBE": 2.31, "ωB97M-V on a cluster": 2.3}, "agreement": "The slab's 3 methods with dispersion span 0.31 eV, or 14% of r²SCAN+rVV10's value.", "zero_point_term_to_add_eV": {"r²SCAN+rVV10": -0.05}}, {"quantity": "saddle's energy from the gas", "definition": "The energy of the saddle less that of the reactants apart. It's negative where the saddle lies below the gas's level.", "eV": {"r²SCAN+rVV10": 1.79, "CCSD(T) on a cluster": 2.12, "HSE06-D3(BJ)": 2.06, "rev-vdW-DF2": 1.75, "RPBE": 2.42, "ωB97M-V on a cluster": 1.95}, "agreement": "The slab's 3 methods with dispersion agree on the sign, and span 0.31 eV, or 17% of r²SCAN+rVV10's value. RPBE, without dispersion, has the same sign as r²SCAN+rVV10.", "zero_point_term_to_add_eV": {"r²SCAN+rVV10": -0.02}}, {"quantity": "reverse barrier", "definition": "The energy of the saddle less that of the path's end.", "eV": {"r²SCAN+rVV10": 2.05, "CCSD(T) on a cluster": 2.33, "HSE06-D3(BJ)": 2.22, "rev-vdW-DF2": 1.94, "RPBE": 2.16, "ωB97M-V on a cluster": 2.14}, "agreement": "The slab's 3 methods with dispersion span 0.28 eV, or 14% of r²SCAN+rVV10's value.", "zero_point_term_to_add_eV": {"r²SCAN+rVV10": -0.07}}, {"quantity": "largest rise", "definition": "Each method's own largest rise from one state to a later one, between the reactants and the products, among the states that it calculated. In r²SCAN+rVV10 it's from the adsorbed complex to the saddle.", "eV": {"r²SCAN+rVV10": 2.19, "CCSD(T) on a cluster": 2.46, "HSE06-D3(BJ)": 2.39, "rev-vdW-DF2": 2.08, "RPBE": 2.42, "ωB97M-V on a cluster": 2.3}, "agreement": "The slab's 3 methods with dispersion span 0.31 eV, or 14% of r²SCAN+rVV10's value.", "zero_point_term_to_add_eV": {"r²SCAN+rVV10": -0.05}}, {"quantity": "adsorption energy", "definition": "The energy of the adsorbed complex less that of the reactants apart. It's negative where the gas binds, before it reacts. Only places near the reacting sites were searched.", "eV": {"r²SCAN+rVV10": -0.41, "CCSD(T) on a cluster": -0.34, "HSE06-D3(BJ)": -0.33, "rev-vdW-DF2": -0.33, "RPBE": 0.1, "ωB97M-V on a cluster": -0.36}, "agreement": "The slab's 3 methods with dispersion agree on the sign, and span 0.08 eV, or 20% of r²SCAN+rVV10's value. RPBE, without dispersion, has the opposite sign to r²SCAN+rVV10.", "zero_point_term_to_add_eV": {"r²SCAN+rVV10": 0.04}}, {"quantity": "reaction energy", "definition": "The energy of the products apart less that of the reactants apart. It's negative where the step releases energy. The surface after was relaxed from this path's end, and may not be in its lowest form.", "eV": {"r²SCAN+rVV10": 0.12, "CCSD(T) on a cluster": 0.09, "HSE06-D3(BJ)": 0.14, "rev-vdW-DF2": 0.05, "RPBE": -0.12, "ωB97M-V on a cluster": 0.13}, "agreement": "The slab's 3 methods with dispersion agree on the sign, and span 0.09 eV, or 75% of r²SCAN+rVV10's value. RPBE, without dispersion, has the opposite sign to r²SCAN+rVV10.", "zero_point_term_to_add_eV": {"r²SCAN+rVV10": 0.02}}, {"quantity": "reaction energy to the lowest product found", "definition": "The same equation's energy, to the lowest product of a separate search over sites and conformers, which a learned potential proposed and DFT relaxed. No path to that product was calculated. This case's series take this value. Its route or site: directly. In it O78 is bonded to C105 and Si71; C105 is bonded to H106, H108, H107 and O78.", "eV": {"r²SCAN+rVV10": -0.08, "HSE06-D3(BJ)": -0.07, "rev-vdW-DF2": -0.15, "RPBE": -0.27}, "agreement": "The slab's 3 methods with dispersion agree on the sign, and span 0.08 eV. RPBE, without dispersion, has the same sign as r²SCAN+rVV10."}, {"quantity": "reaction energy before anything leaves", "definition": "The energy of the path's end less that of the reactants apart.", "eV": {"r²SCAN+rVV10": -0.27, "CCSD(T) on a cluster": -0.21, "HSE06-D3(BJ)": -0.16, "rev-vdW-DF2": -0.19, "RPBE": 0.26, "ωB97M-V on a cluster": -0.2}, "agreement": "The slab's 3 methods with dispersion agree on the sign, and span 0.11 eV, or 41% of r²SCAN+rVV10's value. RPBE, without dispersion, has the opposite sign to r²SCAN+rVV10.", "zero_point_term_to_add_eV": {"r²SCAN+rVV10": 0.05}}, {"quantity": "desorption energy of what leaves", "definition": "The energy of the products apart less that of the path's end. It includes the surface's relaxation afterwards, and no barrier to it was searched for. In r²SCAN+rVV10 its surface after the step lies 0.20 eV above the lowest product found, so a better way to the gas may need up to that much less.", "eV": {"r²SCAN+rVV10": 0.39, "CCSD(T) on a cluster": 0.31, "HSE06-D3(BJ)": 0.3, "rev-vdW-DF2": 0.24, "RPBE": -0.38, "ωB97M-V on a cluster": 0.33}, "agreement": "The slab's 3 methods with dispersion agree on the sign, and span 0.15 eV, or 38% of r²SCAN+rVV10's value. RPBE, without dispersion, has the opposite sign to r²SCAN+rVV10.", "zero_point_term_to_add_eV": {"r²SCAN+rVV10": -0.03}}], "rate_constants": {"about": "log₁₀ of rates in s⁻¹ over one saddle at one site, by harmonic transition-state theory. Each takes its method's energies, and r²SCAN+rVV10's quantum vibrations of the atoms that the zero-point terms cover, with those under 50 cm⁻¹ raised to that. The spread is that of the methods with dispersion. It isn't the whole error, since tunnelling, other paths, anharmonic motion and the other atoms' entropy are left out. None is given where a barrier is too low for the theory, or from a molecule that the method binds by under 3kT. They haven't been checked against measurements, and aren't rates of growth or etching.", "tables": [{"of": "From the gas over the saddle. It's for a free site and an ideal gas at 1 Torr, and holds while adsorbed molecules mostly desorb again. None is given where they would mostly fill the site.", "rates": [{"celsius": 25, "log10_per_second": {"r²SCAN+rVV10": -28.8, "CCSD(T) on a cluster": -34.4, "HSE06-D3(BJ)": -33.5, "rev-vdW-DF2": -28.1, "RPBE": -39.4, "ωB97M-V on a cluster": -31.5}, "spread_in_decades": 6.3}, {"celsius": 250, "log10_per_second": {"r²SCAN+rVV10": -15.7, "CCSD(T) on a cluster": -18.9, "HSE06-D3(BJ)": -18.4, "rev-vdW-DF2": -15.4, "RPBE": -21.8, "ωB97M-V on a cluster": -17.3}, "spread_in_decades": 3.5}, {"celsius": 600, "log10_per_second": {"r²SCAN+rVV10": -8.6, "CCSD(T) on a cluster": -10.5, "HSE06-D3(BJ)": -10.2, "rev-vdW-DF2": -8.3, "RPBE": -12.2, "ωB97M-V on a cluster": -9.5}, "spread_in_decades": 2.2}]}, {"of": "From the adsorbed complex over the saddle. The molecule can desorb instead, so this doesn't rank gases by how readily they react.", "rates": [{"celsius": 25, "log10_per_second": {"r²SCAN+rVV10": -25.0, "CCSD(T) on a cluster": -29.5, "HSE06-D3(BJ)": -28.4, "rev-vdW-DF2": -23.1, "RPBE": null, "ωB97M-V on a cluster": -26.8}, "spread_in_decades": 6.4}, {"celsius": 250, "log10_per_second": {"r²SCAN+rVV10": -9.5, "CCSD(T) on a cluster": -12.0, "HSE06-D3(BJ)": -11.4, "rev-vdW-DF2": -8.4, "RPBE": null, "ωB97M-V on a cluster": -10.5}, "spread_in_decades": 3.6}, {"celsius": 600, "log10_per_second": {"r²SCAN+rVV10": -1.2, "CCSD(T) on a cluster": -2.7, "HSE06-D3(BJ)": -2.3, "rev-vdW-DF2": -0.5, "RPBE": null, "ωB97M-V on a cluster": -1.8}, "spread_in_decades": 2.2}]}, {"of": "Backwards from the path's end over the saddle. The molecule can desorb instead, so this doesn't rank gases by how readily they react.", "rates": [{"celsius": 25, "log10_per_second": {"r²SCAN+rVV10": -21.7, "CCSD(T) on a cluster": -26.4, "HSE06-D3(BJ)": -24.5, "rev-vdW-DF2": -19.7, "RPBE": null, "ωB97M-V on a cluster": -23.2}, "spread_in_decades": 6.7}, {"celsius": 250, "log10_per_second": {"r²SCAN+rVV10": -7.2, "CCSD(T) on a cluster": -9.9, "HSE06-D3(BJ)": -8.9, "rev-vdW-DF2": -6.1, "RPBE": null, "ωB97M-V on a cluster": -8.1}, "spread_in_decades": 3.8}, {"celsius": 600, "log10_per_second": {"r²SCAN+rVV10": 0.5, "CCSD(T) on a cluster": -1.1, "HSE06-D3(BJ)": -0.4, "rev-vdW-DF2": null, "RPBE": null, "ωB97M-V on a cluster": 0.0}}]}]}, "notes": ["Where two minima follow each other on the path, the saddle between them wasn't located. They can differ in conformation or in bonding.", "Si74–O78 parted between intermediate 1 and the path's end, along a rough scan that rose by 0.01 eV at most and stayed below the highest saddle."], "states": {"about": "All of these are r²SCAN+rVV10's, unless a key names another method. An atom's number is its place in the cell, and a bonded neighbour is any atom within about 1.3 times the sum of the covalent radii, which at a saddle can be a mere contact. Energies count from the surface before the step, with any arriving gas far away. An imaginary wavenumber is from DFT's curvature along a direction that the optimiser's model gave, so its size is roughly a lower limit. Stiff vibrations are the harmonic ones above 1300 cm⁻¹, of the atoms around the reacting bonds alone. A slab's gap and edges are those of the whole thin slab at its k-points, surface states and underside included, so they aren't the material's own. Where a molecule has no bound empty level, its LUMO is a state of its box. The dipole is the whole cell's, and is positive where its positive end is on top. Bader's charges are from VASP's smooth valence density, in basins that critic2 found, and in tests lay up to 0.23 e from those of our DFT code (about 6% of Si's, and 10% of H's). ", "in_order": [{"state": "the surface before the step", "is": "a minimum", "lengths_Å": {"Si74–O78": 1.6}, "bonded_neighbours_Å": {"Si74": "F100 1.56, F103 1.57, F101 1.57, O78 1.60", "O78": "Si74 1.60, Si71 1.63"}, "bader_charges_e": {"Si74": 3.28, "O78": -1.62}, "gap_eV": {"r²SCAN+rVV10": 6.43, "HSE06-D3(BJ)": 7.52}, "band_edges_from_the_vacuum_eV": {"r²SCAN+rVV10": {"highest_filled": -8.19, "lowest_empty": -1.76}, "HSE06-D3(BJ)": {"highest_filled": -9.15, "lowest_empty": -1.62}}, "dipole_e_Å": -0.34, "angles_deg": {"Si74–O78–Si71": 142}}, {"state": "the arriving gas", "is": "a molecule of CH₃F", "lengths_Å": {"F109–C105": 1.39}, "stiff_vibrations_per_cm": [1467, 1481, 1483, 3018, 3108, 3110], "bonded_neighbours_Å": {"C105": "H108 1.09, H106 1.09, H107 1.09, F109 1.39", "F109": "C105 1.39"}, "bader_charges_e": {"C105": 0.56, "F109": -0.67}, "homo_lumo_gap_eV": {"r²SCAN+rVV10": 8.3, "HSE06-D3(BJ)": 9.04}}, {"state": "the adsorbed complex", "is": "a minimum off the path, the lowest that was found with the gas whole, which may lie at another site", "energy_eV": -0.41, "lengths_Å": {"F109–C105": 1.4, "F109–H93": 2.11, "F109–Si71": 3.14}, "stiff_vibrations_per_cm": [1459, 1471, 1482, 3032, 3130, 3141], "bonded_neighbours_Å": {"Si71": "O65 1.61, O92 1.62, O66 1.63, O78 1.64", "H93": "O92 0.96", "C105": "H107 1.09, H108 1.09, H106 1.09, F109 1.40", "F109": "C105 1.40"}, "bader_charges_e": {"Si71": 3.24, "H93": 0.68, "C105": 0.57, "F109": -0.68, "sum over the atoms from the gas": 0.0}, "gap_eV": {"r²SCAN+rVV10": 6.45, "HSE06-D3(BJ)": 7.57}, "dipole_e_Å": -0.29}, {"state": "the path's start", "is": "a minimum", "energy_eV": -0.14, "lengths_Å": {"Si74–F109": 2.7, "O78–C105": 3.5, "F109–C105": 1.4, "Si74–O78": 1.6}}, {"state": "the saddle", "is": "a saddle", "energy_eV": 1.79, "lengths_Å": {"Si74–F109": 1.71, "O78–C105": 2.23, "F109–C105": 2.11, "Si74–O78": 1.68}, "angles_deg": {"C105–F109–Si74": 106, "O78–Si74–F109": 85, "F109–C105–O78": 63, "Si74–O78–C105": 102}, "imaginary_wavenumber_per_cm": 464, "stiff_vibrations_per_cm": [1415, 1432, 3098, 3286, 3303], "bonded_neighbours_Å": {"Si74": "F101 1.59, F100 1.61, F103 1.69, F109 1.71, O78 1.68", "O78": "Si71 1.64, Si74 1.68", "C105": "H107 1.08, H108 1.08, H106 1.08", "F109": "Si74 1.71"}, "bader_charges_e": {"Si74": 3.3, "O78": -1.52, "C105": 0.05, "F109": -0.76}, "gap_eV": {"r²SCAN+rVV10": 3.0, "HSE06-D3(BJ)": 4.31}, "dipole_e_Å": -0.51}, {"state": "intermediate 1", "is": "a minimum", "energy_eV": -0.21, "lengths_Å": {"Si74–F109": 1.57, "O78–C105": 1.46, "F109–C105": 3.06, "Si74–O78": 2.09}}, {"state": "the path's end", "is": "a minimum", "energy_eV": -0.27, "lengths_Å": {"Si74–F109": 1.55, "O78–C105": 1.44, "F109–C105": 3.58, "Si74–O78": 2.98}, "stiff_vibrations_per_cm": [1471, 1484, 1497, 3016, 3091, 3127], "bonded_neighbours_Å": {"Si74": "F109 1.55, F101 1.56, F100 1.57, F103 1.58", "O78": "C105 1.44, Si71 1.63", "C105": "H106 1.09, H107 1.09, H108 1.09, O78 1.44", "F109": "Si74 1.55"}, "bader_charges_e": {"Si74": 3.29, "O78": -1.39, "C105": 0.51, "F109": -0.82}, "gap_eV": {"r²SCAN+rVV10": 6.03, "HSE06-D3(BJ)": 7.1}, "dipole_e_Å": -0.25}, {"state": "the surface after the step", "is": "a minimum", "lengths_Å": {"O78–C105": 1.44}, "stiff_vibrations_per_cm": [1472, 1488, 1492, 3011, 3088, 3123], "bonded_neighbours_Å": {"O78": "C105 1.44, Si71 1.63", "C105": "H106 1.09, H107 1.09, H108 1.10, O78 1.44"}, "bader_charges_e": {"O78": -1.38, "C105": 0.55}, "gap_eV": {"r²SCAN+rVV10": 6.2, "HSE06-D3(BJ)": 7.22}, "band_edges_from_the_vacuum_eV": {"r²SCAN+rVV10": {"highest_filled": -7.67, "lowest_empty": -1.47}, "HSE06-D3(BJ)": {"highest_filled": -8.56, "lowest_empty": -1.34}}, "dipole_e_Å": -0.09}, {"state": "the leaving gas", "is": "a molecule of SiF₄", "lengths_Å": {"Si74–F109": 1.56}, "bonded_neighbours_Å": {"Si74": "F103 1.56, F101 1.56, F100 1.56, F109 1.56", "F109": "Si74 1.56"}, "bader_charges_e": {"Si74": 3.3, "F109": -0.82}, "homo_lumo_gap_eV": {"r²SCAN+rVV10": 10.5, "HSE06-D3(BJ)": 11.51}}]}, "structures": {"about": "Positions in Å of the reacting groups and the atoms that hold them, with the vacuum along +z. The minima and saddles are r²SCAN+rVV10's. The slab is periodic in its plane, so two bonded atoms may be printed a cell apart.", "the path's start": "Si71 10.87 0.40 14.52; Si74 9.53 1.55 16.86; O78 9.76 0.44 15.73; F100 8.14 2.26 16.87; F101 9.91 1.06 18.29; F103 10.56 2.74 16.55; C105 8.19 -1.47 18.21; H106 7.57 -2.32 17.91; H107 8.10 -1.28 19.28; H108 9.23 -1.64 17.94; F109 7.73 -0.34 17.53", "the saddle": "Si71 10.97 0.47 14.54; Si74 9.79 1.68 17.03; O78 10.00 0.49 15.87; F100 8.54 2.68 17.10; F101 10.85 1.75 18.21; F103 10.66 2.77 16.09; C105 9.44 -1.35 16.99; H106 8.50 -1.39 16.46; H107 9.44 -1.47 18.07; H108 10.34 -1.60 16.46; F109 8.88 0.49 17.86", "the path's end": "Si71 10.85 0.33 14.55; Si74 9.35 2.86 17.24; O78 9.74 0.32 15.74; F100 9.22 4.24 17.96; F101 10.01 1.86 18.25; F103 10.34 3.06 16.03; C105 9.75 -0.71 16.74; H106 8.78 -0.70 17.23; H107 10.54 -0.52 17.47; H108 9.92 -1.70 16.29; F109 7.94 2.38 16.83"}, "run_times": ["search for the lowest product with the learned potential PET-MAD and D3(BJ), 3 runs (102 to 109 atoms): 408 to 700 s each on 16 vCPUs (AMD EPYC, Intel Xeon).", "relaxations with the learned potential PET-MAD and D3(BJ) (104 atoms): 685 s on 8 vCPUs (Intel Xeon).", "search for the step's paths with the learned potential PET-MAD and D3(BJ) (109 atoms): 10,378 s on 16 vCPUs (AMD EPYC).", "starts for a second search with the learned potential PET-MAD and D3(BJ) (109 atoms): 668 s on 8 vCPUs (AMD EPYC).", "searches for saddles and their ends with a learned potential, and not DFT (109 atoms): 91 s on one shared H100.", "first guesses at the step's saddles with the learned potential PET-MAD and D3(BJ) (109 atoms): 381 s on 16 vCPUs (Intel Xeon).", "relaxations with a learned potential, and not DFT (104 atoms): 50 s on one shared H100.", "checks of the proposed structures with the learned potential PET-MAD and D3(BJ) (109 atoms): 96 s on 8 vCPUs (AMD EPYC).", "single points of a molecule or a capped cluster in HSE06-D3(BJ), ωB97M-V, r²SCAN+rVV10, in a triple-zeta basis, in PySCF, 7 runs (5 to 14 atoms): 17 to 95 s each on 8 vCPUs (AMD EPYC, Intel Xeon).", "CCSD(T) of a molecule or a capped cluster in a triple-zeta basis, with MP2 in a quadruple-zeta one, in PySCF, 4 runs (5 to 9 atoms): 13 to 114 s each on 8 vCPUs (AMD EPYC, Intel Xeon).", "CCSD(T) of a molecule or a capped cluster in a triple-zeta basis, with MP2 in a quadruple-zeta one, in PySCF, 3 runs (14 atoms): 375 to 635 s each on 16 vCPUs (AMD EPYC)."]}